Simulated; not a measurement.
{"formula": "CaI2", "space_group": "P-3m1", "property": "the gap in a hybrid that is tuned to an exact condition in this crystal", "method": {"name": "an optimally tuned hybrid, starting from the crystal as relaxed in r²SCAN+rVV10", "program": "Our DFT code; Quantum ESPRESSO 7.5 and the patched development version 8.0dev_s227 for the tuning; Wannier90 4.0.3", "run_in": "an optimally tuned hybrid with spin–orbit coupling", "in_general": "It is a PBE-based variant of Wing et al.'s hybrid (arXiv:2012.03278). Exact exchange has a share 1/ε∞ at long range. At short range it is tuned until removing an electron from a valence Wannier function costs its level's depth. Elements beyond Ni bring spin–orbit coupling. On 16 simple solids' measured cells, ours missed measured gaps by 0.13 eV on average, 0.4 at worst, allowing for omitted zero-point motion. Quantum ESPRESSO gives the energies, Wannier90 the function, pydefect the images' term and our DFT code the bands. Our own scripts find the share and the function's level and spread, and take spin–orbit coupling and off-mesh edges from a simpler hybrid.", "caveats": ["With r²SCAN's permittivity in place of a hybrid's, this version's gaps lay 0.1 eV under the published method's on average in 16 solids, and 0.3 eV under at most."]}, "notes": ["The crystal as relaxed in r²SCAN+rVV10 was calculated, with no atom moved, in a hybrid based on PBE whose share of exact exchange changes smoothly with the distance between electrons, from one value to another, and is half-way at 1.3 Å. That distance, set by a range parameter of 0.2 per bohr, is held fixed. Quantum ESPRESSO and Wannier90 tuned the share, and our DFT code gave the bands.", "The share at short range was tuned on a Wannier function of the topmost isolated valence bands (6 per formula unit), the one whose mean level was highest in a first trial. Its centre is at I, and its spread is 2.37 Å².", "This is the gap of a rigid lattice. Zero-point motion narrows MgO's by 0.5 eV and LiF's by 1.2 (Miglio et al., arXiv:2011.12765; Engel et al., arXiv:2205.04265)."], "structure": {"cell": {"a": 4.468, "c": 6.973}, "sites": [["Ca", "1a", 0, 0, 0], ["I", "2d", "1/3", "2/3", 0.2541]], "relaxed_in": "r²SCAN+rVV10", "starting_structure": "a calculated one from the Materials Project"}, "values": {"band_gap_by_the_optimally_tuned_hybrid_in_eV": 5.75, "excess_of_the_least_direct_gap_over_the_band_gap_by_the_optimally_tuned_hybrid_in_eV": 0.59, "tuned_share_of_exact_exchange_at_short_range_in_%": 49.2, "spread_of_the_Wannier_function_that_it's_tuned_on_in_Å²": 2.37}, "notes_on_the_results": {"notes": ["At long range the share is 28.0%, the inverse of the electronic permittivity, which by perturbation theory in r²SCAN is 3.57, the mean of the principal values 3.41, 3.66 and 3.66.", "In exact theory, taking an electron out of the highest filled level costs just that level's depth. A solid's bands are too spread out to show whether a hybrid obeys this, so it is asked of the function. In a cell of 24 atoms, with 0.59 eV added for the hole's periodic images, taking the electron out cost 0.32 eV more than the depth at a share of 31%, and 0.04 eV more than the depth at a share of 47%. A straight line through those gives the tuned share, 49.2%. An error of a tenth in the images' term would move that by 3.4 points.", "Band gap in the tuned hybrid, with spin–orbit coupling: 5.75 eV, indirect, from Γ to M. The least direct gap is 6.34 eV, at Γ. Without the coupling the band gap is 6.07 eV."]}, "run_times": {"this_calculation": ["Our DFT code, r²SCAN DFPT permittivity and Born charges with their ground state (3 atoms, 100 k-points, 144-point k-mesh for the field's response in a reduced basis): 79 s on 4 vCPUs (Intel Xeon).", "pydefect, image-charge correction: 2 s on 4 vCPUs (AMD EPYC).", "Our DFT code, PBE-based global hybrid single point with band energies (3 atoms, 75 k-points, bands at 4 k-points): 10 s on 16 vCPUs (AMD EPYC).", "Our DFT code, range-separated hybrid single point (3 atoms, 75 k-points): 7 s on 16 vCPUs (AMD EPYC).", "Our DFT code, r²SCAN+SOC single point with band energies (3 atoms, 75 k-points, with a search for the band edges over many further k-points): 19 s on 16 vCPUs (Intel Xeon).", "Our DFT code, PBE-based global hybrid+SOC single point with band energies (3 atoms, 75 k-points, bands at 1 k-point): 30 s on 16 vCPUs (AMD EPYC)."]}}